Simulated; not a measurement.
{"formula": "SiSe2", "space_group": "P2_1/c", "property": "point defect", "of": {"defect": "interstitial Si"}, "method": {"name": "r²SCAN+rVV10 supercell at one k-point, searched from several starting structures in PBEsol, corrected for its size, and set against HSE06's band edges", "program": "VASP 6.6.1, with our DFT code for the band edges and the permittivity, and pydefect 0.10.1 for the correction"}, "notes": ["Charges from +4 to −2 were calculated, in a supercell of 96 atoms whose images lie 13.7 Å apart. There, at one mean-value k-point, away from Γ, VASP relaxed 29 defect structures with PBEsol, and then, with r²SCAN+rVV10, the best at each charge that the defect held. A relaxation stops, often at its first step in the second functional, once it is predicted to gain under 4 meV more in the first or 8 meV in the second, and that gain is counted. One that runs out of steps may have up to 50 meV left. The size correction (after Kumagai and Oba) uses a static permittivity of 4.4 to 8.0 by axis.", "The remaining notes are on the crystal's structure and ground state.", "A crystal with this formula and space group has been made, but this one began from another, predicted structure, and needn't have the same arrangement of atoms.", "The gap in r²SCAN+rVV10 is typically 20 to 30% too narrow, by our tests."], "caution": "Some of these results are doubtful; see the notes after them.", "values": {"host_band_gap_eV": 3.09, "stable_charges": [2, 1, 0, -1, -2], "transition_levels": [{"charges": "+2/+1", "above_valence_band_eV": 0.77, "below_conduction_band_eV": 2.32}, {"charges": "+1/0", "above_valence_band_eV": 0.92, "below_conduction_band_eV": 2.16}, {"charges": "0/-1", "above_valence_band_eV": 2.27, "below_conduction_band_eV": 0.82}, {"charges": "-1/-2", "above_valence_band_eV": 2.78, "below_conduction_band_eV": 0.31}], "formation_energy_with_fermi_level_at_valence_band_top_eV": {"+2": 0.33, "+1": 1.1, "0": 2.02, "-1": 4.29, "-2": 7.07}, "formation_energy_with_fermi_level_in_mid_gap_eV": 2.02, "growth_for_these_energies": {"favours_the_defect": "most", "chemical_potentials_from_elements_at_0_K_eV": {"Si": 0.0}, "in_equilibrium_with": ["elemental Si"]}, "opposite_growth": {"chemical_potentials_from_elements_at_0_K_eV": {"Si": -1.5}, "in_equilibrium_with": ["elemental Se"], "adds_to_formation_energy_eV": 1.5}, "unpaired_electrons": {"+2": 0, "+1": 1, "0": 0, "-1": 1, "-2": 0}, "capture_of_a_carrier": {"charge_before": 1, "captures": "electron", "zero_phonon_line_eV": 2.16, "relaxation_energy_eV": 0.52, "mean_phonon_energy_meV": 31, "huang_rhys_factor": 16.4, "classical_barrier_to_nonradiative_capture_eV": 1.31, "emission_peak_if_radiative_eV": 1.65, "emission_width_at_300_K_eV": 0.41}}, "structure": {"cell": {"a": 6.877, "b": 16.45, "c": 11.982, "beta": 90.69}, "sites": [["Si", "4e", 0.1616, 0.1543, 0.2789], ["Si", "4e", 0.1658, 0.5034, 0.2927], ["Si", "4e", 0.3355, 0.1507, 0.7227], ["Si", "4e", 0.336, 0.693, 0.2247], ["Se", "4e", 0.0888, 0.6707, 0.0996], ["Se", "4e", 0.1617, 0.0274, 0.2011], ["Se", "4e", 0.161, 0.2467, 0.1384], ["Se", "4e", 0.2236, 0.1119, 0.8938], ["Se", "4e", 0.281, 0.0347, 0.6219], ["Se", "4e", 0.3324, 0.6092, 0.3757], ["Se", "4e", 0.3379, 0.676, 0.7879], ["Se", "4e", 0.4177, 0.171, 0.3986]], "relaxed_in": "r²SCAN+rVV10", "starting_structure": "a guess, made by putting other elements into another crystal's structure, and relaxing or resizing it with learned potentials"}, "ground_state": {"method": "r²SCAN+rVV10", "program": "our DFT code", "energy_above_hull_meV_per_atom": 0, "magnetic_order": "none"}, "notes_on_the_results": {"notes": ["Aligned by the mean electrostatic potential, HSE06's valence-band top lies 0.32 eV below r²SCAN+rVV10's, and its conduction-band bottom 0.23 eV above r²SCAN+rVV10's, whose gap is 2.54 eV with the supercell's settings. Unless it is said below, a deep level stays put while those edges move, so its depth changes by that edge's shift.", "At a charge of +2, it has 3 Se at 2.55 to 2.60 Å. At a charge of +1, with one unpaired electron and 61% of the atoms' spin on one Si and one Se, it has 2 Se at 2.27 to 2.45 Å and 1 Si at 2.35 Å, and one Se atom has moved 1.3 Å away from it. At a charge of 0, it has 1 Si at 2.36 Å and 2 Se at 2.37 to 2.57 Å, and one Se atom has moved 1.3 Å away from it. At a charge of −1, with one unpaired electron and 68% of the atoms' spin on one Si and one Se, it has 1 Se at 2.17 Å and 2 Si at 2.31 Å, and one Se atom has moved 1.7 Å away from it. At a charge of −2, it has 1 Se at 2.32 Å and 2 Si at 2.34 Å, and one Se atom has moved 1.8 Å away from it.", "At a charge of +1 the defect can capture an electron from the conduction-band bottom, which frees 2.16 eV. The atoms then move, by 4.4 amu^½ Å in mass-weighted distance, and give 0.52 eV to phonons, so the emission peaks at 1.65 eV. Of that relaxation, 0.06 eV is the correction for the cell's size, mostly for the ions' polarisation beyond it. The motion and its forces are only those within the cell. By the forces that set off that motion, the phonons' mean energy is 31 meV, and so the Huang–Rhys factor is 16. That makes the band 0.30 eV wide at half its height in the cold, and 0.41 eV at 300 K. The two states' parabolas cross 1.3 eV up, which is the classical barrier to capture without light. Any error in HSE06's gap passes into these energies. Stiff modes rule the phonons' mean energy, so the Huang–Rhys factor is a lower bound. In our tests in GaN, this method's emission peaks were 0.15 to 0.9 eV too low.", "The charge +1 is stable by only 0.08 eV, which is within this method's error, so it may not be stable at all. Each charge's spin was chosen at a k-point that splits degenerate levels, and in PBEsol unless another came close there, so a higher one may be the true one. Only its likeliest places were calculated, so a lower one may have been missed. Only the nearest neighbours are listed, so longer bonds may be left out. HSE06 often makes so wide a gap too narrow, by a few tenths of an eV or, in the widest, by over 2 eV, so levels may lie further from one edge or both than is given, and one just inside the true gap may be missed. The edges' error also passes into the formation energies of charged states, and of those with a shallow or localised carrier."], "on_the_method": {"known_error": "This sort of defect wasn't checked systematically, but donors' levels deeper than 0.1 eV were 0.4 eV from measured ones on average, and anion vacancies' 0.6 eV; formation energies were 0.5 eV off for Schottky and Frenkel pairs, nearly all in halides, and a like calculation of neutral oxygen vacancies was 0.8 eV off."}}, "run_times": {"this_property": ["Our DFT code, r²SCAN single point, 2 runs (48 atoms): 16 s (8 k-points) and 29 s (36 k-points) on 16 vCPUs (AMD EPYC).", "Our DFT code, r²SCAN single point with band energies, 3 runs (48 atoms): from 18 s (20 k-points, bands at 4 k-points) to 36 s (8 k-points, bands at 28 k-points) on 16 vCPUs (AMD EPYC), summing to 75 s.", "Our DFT code, HSE06 single point with band energies (48 atoms, 4 k-points, bands at 1 k-point): 6.7 min on 32 vCPUs (Intel Xeon).", "Our DFT code, r²SCAN DFPT Γ-point phonons, permittivity and Born charges with their ground state (48 atoms, 12 k-points, 24-point k-mesh for the density and further k-points of its own for the field's response): 7.5 min on 16 vCPUs (AMD EPYC).", "pydefect, finite-size charge corrections, 28 runs: 2 to 4 s each on 4 vCPUs (Intel Xeon), summing to 74 s.", "Its runs, timed or not, include those on the perfect crystal, and any on an element, but not those behind its hull of competing phases."]}}